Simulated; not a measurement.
{"formula": "Y3Mg2Cu7", "space_group": "R-3m", "property": "optical response and colour of a metal", "method": {"name": "r²SCAN", "program": "dft", "known_error": "In our tests on 21 metals, its reflectance near 633 nm missed the measured one by 4 percentage points in the median, but by 19 to 28 in copper, TiN and AuAl₂, and in an earlier test by 38 in VN."}, "notes": ["The spectrum is that of independent particles, without local fields or spin–orbit coupling. The free electrons' damping isn't calculated, but taken as 0.1 eV. The transitions between bands are smeared by 0.1 eV, and their lifetimes, which would smooth peaks and dips, are left out.", "A reflectance is a flat surface's at normal incidence, and the colour is that of its mirror reflection in daylight. They and ε are means over polarisations. The film is free-standing and has that mean ε, and the sunlight is AM1.5G. The sphere is far smaller than the wavelength, and a value for a range is a mean over photon energy.", "r²SCAN puts the filled d bands of Cu too high, so any transitions from them begin too low, in a true metal by some tenths of an eV.", "The lowest plasmon is taken as the first energy at which ε₁ rises through zero with an ε₂ under 2, or under 5 if that zero is sharp. The strongest peak of energy loss can lie far higher. Over 8 eV ε₁ often grazes zero, so the plasmon can be many eV wide, and another zero could have counted. Its energy hasn't been tested against measurement."], "structure": {"cell": {"a": 5.32, "c": 25.065}, "sites": [["Y", "3a", 0, 0, 0], ["Y", "6c", 0, 0, 0.1394], ["Mg", "6c", 0, 0, 0.3331], ["Cu", "3b", 0, 0, 0.5], ["Cu", "18h", 0.1659, 0.8341, 0.2472]], "relaxed_in": "r²SCAN", "starting_structure": "a calculated one from the Alexandria database"}, "values": {"unscreened_plasma_energy_of_free_electrons_eV": 4.27, "polarisation_of_plasmon_and_onset": "none, as they are those of the mean ε", "lowest_plasmon_eV": 12.4, "interband_onset_eV": null, "reflectance_percent": {"450 nm": 47, "550 nm": 61, "633 nm": 67, "650 nm": 68}, "permittivity_at_633_nm": {"ε1": -9.4, "ε2": 11}, "interband_ε2": {"0.5 eV": 120, "0.75 eV": 53, "1 eV": 36, "1.25 eV": 25, "1.5 eV": 18, "2 eV": 11, "3 eV": 6.5, "5 eV": 7.5}, "plasmonic_quality_−ε1/ε2_at_633_nm": 0.85, "colour_CIELAB": {"L*": 82, "a*": -1, "b*": 13, "C*": 13}, "sunlight_absorbed_by_an_opaque_piece_percent": 32, "daylight_through_a_10_nm_film_percent": 38, "width_of_hyperbolic_range_eV": 0.0, "absorption_of_a_small_sphere_in_water_um2_per_um3": {"400 to 700 nm": 30, "700 to 1350 nm": 4.3}, "mean_interband_ε2_from_800_to_2500_nm": 43}, "ground_state": {"method": "r²SCAN", "program": "dft", "energy_above_hull_meV_per_atom": 95, "magnetic_order": "none"}, "notes_on_the_results": {"notes": ["The free electrons' plasma energy is 4.27 eV (4.2 across c and 4.4 along c). The mean ε₁ first rises through zero at 3.28 eV, but with an ε₂ of 6.0 that is too damped to count as a plasmon. The lowest zero that is sharp, or has little loss, is the plasmon at 12.40 eV.", "Up to 8 eV, the mean ε₂ of the transitions between bands has a local peak of 9.7 at 4.0 eV. It is already over 1 at 0.3 eV, the lowest energy that is looked at, so no onset is given. A clear window, in which it stays under 1 just above the plasmon, is looked for only where the plasmon lies under 5 eV.", "At 633 nm, depending on the polarisation, it reflects 64% across c and 72% along c, a contrast of 8 points.", "Between 0.5 and 5 eV, a small sphere of it in water absorbs with its most prominent peak at 3.12 eV, where its cross-section for each volume is 48 μm² per μm³ and ε is −2.0 + 6.3i for the polarisation that absorbs most. By 5 eV that cross-section has risen further, to 72. The sphere's plasmon needs ε₁ near −3.5 and a small ε₂.", "From 3.96 eV to 4.24 eV, ε₁ is negative for one polarisation and positive for another, and that is the widest of several such stretches. But to count as hyperbolic it has to be larger in size than ε₂ in both, and no such range is 0.05 eV wide. Within that stretch it comes nearest at 4.09 eV, where ε is −1.4 + 9.5i across c and 1.4 + 10i along c."]}, "run_times": {"this_property": ["r²SCAN single point with independent-particle optics (12 atoms, 320 k-points, 173 bands, k·p interpolation between the k-points): 2.2 min on 4 vCPUs (Intel Xeon)."]}}